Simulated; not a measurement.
{"step": "HI* + O* → OH* + I*", "face": "NiSi(111)", "about": "Part of a network of reactions for the thermal atomic layer deposition of NiSi on itself. The slab was cut from the crystal at rev-vdW-DF2's lattice (a = 5.156, b = 3.364, c = 5.600 Å), and is 8.2 Å thick, with its lowest 57% of atoms held and Ni and Si outermost. In rev-vdW-DF2 it had the lowest surface energy, by only 1 to 3%, of 39 endings of 9 low-index faces that aren't polar, each in its smallest cell, at chemical potentials midway between those of the film's equilibria with its two neighbouring solids. In rev-vdW-DF2's tests of this slab with Cl, CO and an adatom, a finer k-mesh than the energies' moved an energy of adsorption by up to 0.01 eV (0.8%), a wider cell (where the site was the same) by 0.009 eV (0.7%), and more held layers by 0.03 eV (2.3%), where the percentages are of those energies' mean size.", "method": "Plane-wave PAW DFT in our DFT code. rev-vdW-DF2 made the structures and vibrations, from starts that learned potentials proposed, and r²SCAN+rVV10, optB88-vdW and RPBE are single points on those structures. optB88-vdW is close kin to rev-vdW-DF2, so their agreement shows little, and RPBE has no dispersion, so it binds large fragments too weakly. A star marks what is adsorbed. Each fragment is alone in its cell on a clean face, where a film that grows is crowded and rough. Energies are electronic, with no zero-point energy unless they say so. The slab is Ni42Si48, with its lowest 51 atoms held, in a cell of 1.16 nm² by 25 Å, with a dipole correction. Its k-mesh is 2×2 shifted for structures and 3×3 shifted for energies, which are extrapolated from a Gaussian smearing of 0.2 eV. Each energy had a search for lower electronic states. rev-vdW-DF2's also tested for a magnet, and the other methods have spin only where it found one. Wavenumbers are with the slab held still, so by the reduced mass the stretch of a bond to one of its atoms is too low, by up to about half where that atom is much the lighter. Reactants and products are each at their lowest found, and apart, from runs that aren't among those timed here. Atoms count as bonded within 1.22 times the sum of their covalent radii plus 0.1 Å, and hollows of different stacking aren't told apart.", "search": "The learned potential PET-MAD began 18 scans and 40 guesses with the bonds half made, and refined the lowest, which it also tried at 24 other places. Another learned potential climbed from 32 copies of the lowest tops. DFT tried 1 of the lowest paths, and a lower one may exist. Moves between sites and conformers are taken to be faster than the step. One calculator jumped between all these structures, which is the likely cause of any warning on its trajectory's energy.", "known_errors": ["Against 15 barriers of small molecules on Ru, Rh, Ir and NiAl, derived from measurements (three are those of functionals that match molecular beams, one of them RPBE), the mean absolute error was 0.41 eV (46% of the mean size) in rev-vdW-DF2, 0.50 (55%) in r²SCAN+rVV10, 0.35 (39%) in optB88-vdW and 0.16 (18%) in RPBE. On average rev-vdW-DF2 put the 7 from the gas 0.56 eV (77%) too low, the 5 splittings on the surface 0.29 eV (31%) too low and the 3 recombinations 0.28 eV (22%) too high. In rev-vdW-DF2, 29 differences between them of over 0.2 eV (0.87 on average) were 58% off, and 86% had the right sign. So rev-vdW-DF2 missed our pass mark (0.2 eV and 25%, with differences under 50% off and 85% right in sign). RPBE met it. Trends between faces are barely tested. No measured case had a halogen, a precursor or a large ligand, or was on Mo or a silicide.", "A random 162 steps were searched again on PET-MAD alone, about three times as hard and from another seed. In rev-vdW-DF2 its top was over 0.1 eV lower (about 14% of a typical barrier) in 24, and that much higher in 11. Only 10 of the lower ones were converged saddles that lead to the products, and those were at most 0.5 eV lower.", "As a test of the program alone, VASP made r²SCAN+rVV10 single points on the same structures for 1099 steps of smaller fragments without spin. Its barriers differed from our DFT code's by a mean 0.004 eV (0.6% of their mean size), and by at most 0.03."], "outcome": "The top is a saddle that was converged on DFT's forces, with a negative curvature along its mode. DFT relaxations from its two sides gave the structures before and after it. Those could stop at 0.05 eV/Å, so either may be a shelf and no true minimum.", "top_above_the_reactants_eV": {"rev-vdW-DF2": 0.09, "r²SCAN+rVV10": 0.11, "optB88-vdW": 0.09, "RPBE": 0.16, "range": "0.07 eV, 62% of their mean size (0.02 eV without RPBE)"}, "reaction_energy_eV": {"rev-vdW-DF2": -1.38, "r²SCAN+rVV10": -1.56, "optB88-vdW": -1.36, "RPBE": -1.53, "range": "0.20 eV, 14% of their mean size (0.20 eV without RPBE)", "signs": "agree"}, "rates": {"about": "By transition-state theory, at kT/h over the highest in free energy of the top and the two sides, with no tunnelling, diffusion or count of equivalent paths. Where two fragments meet, a constant is per site, and is to be multiplied by both coverages. The adsorbate's atoms vibrate harmonically on a rigid slab, with imaginary modes and those under 50 cm⁻¹ raised to that, which understates the entropy of what is loosely bound.", "°C": [200, 300, 400], "forward": {"rev-vdW-DF2_zero_point_change_to_the_top_eV": -0.02, "rev-vdW-DF2_prefactor_over_the_top_at_300_°C_per_s": "6.3e+11", "log10_rate_constant_per_s": {"rev-vdW-DF2": [11.2, 11.3, 11.3], "r²SCAN+rVV10": [11.0, 11.1, 11.2], "optB88-vdW": [11.1, 11.2, 11.3], "RPBE": [10.4, 10.6, 10.8], "range": [0.8, 0.7, 0.5], "range_without_RPBE": [0.2, 0.2, 0.1]}}, "backward": {"rev-vdW-DF2_zero_point_change_to_the_top_eV": -0.13, "rev-vdW-DF2_prefactor_over_the_top_at_300_°C_per_s": "5.8e+11", "log10_rate_constant_per_s": {"rev-vdW-DF2": [-2.4, 0.0, 1.8], "r²SCAN+rVV10": [-4.6, -1.7, 0.3], "optB88-vdW": [-2.3, 0.1, 1.8], "RPBE": [-4.8, -2.0, 0.1], "range": [2.5, 2.1, 1.7], "range_without_RPBE": [2.3, 1.8, 1.5]}}}, "in_rev-vdW-DF2": {"apart": {"HI*": "no bond to the slab", "O*": "O to 2 Si", "I*": "I to 1 Si", "OH*": "O to 1 Si"}, "along_the_path": {"before": {"eV_against_the_top_on_the_structures_mesh": -0.06, "parting_I1–H2_Å": 1.65, "forming_H2–O3_Å": 2.17, "bonded": "O to 2 Si"}, "top": {"eV_against_the_top_on_the_structures_mesh": 0.0, "parting_I1–H2_Å": 1.75, "forming_H2–O3_Å": 1.48, "bonded": "O to 2 Si"}, "after": {"eV_against_the_top_on_the_structures_mesh": -0.36, "parting_I1–H2_Å": 2.31, "forming_H2–O3_Å": 1.02, "bonded": "I to 1 Si; O to 2 Si"}}, "at_the_top": {"bonds_to_the_slab_Å": {"O3–Si(s)": [1.75, 1.75]}, "own_bonds_Å": {"I1–H2": 1.75}, "bader_charge_e": -1.55, "bader_charges_e": {"I1": -0.21, "H2": 0.21, "O3": -1.55}, "work_function_eV": {"clean": 4.92, "with_it": 5.18}, "largest_move_of_a_slab_atom_Å": 0.13, "wavenumbers_cm-1": "112i 18 40 210 352 477 636 758 1126", "structure_Å": "I1 0.00 0.00 2.76; H2 0.71 1.30 1.84; O3 1.37 2.15 0.82; Si(s) 0.63 3.30 -0.27; Si(s) 2.38 1.22 -0.25"}}, "run_times": ["a search for a fragment's poses with the learned potential PET-MAD (92 atoms): 210 s on 16 vCPUs (AMD EPYC).", "a search for a step's saddles with the learned potential PET-MAD (93 atoms): 1,357 s on 16 vCPUs (Intel Xeon).", "rev-vdW-DF2 search for a saddle and its ends in our DFT code, with the learned potential PET-MAD choosing the steps, 2 runs (93 atoms): 722 to 2,066 s each on 16 vCPUs (Intel Xeon).", "rev-vdW-DF2 relaxation of a slab in our DFT code (90 atoms): 40 s on 16 vCPUs (AMD EPYC).", "rev-vdW-DF2 single point on a slab in our DFT code, with a search for lower electronic states, 3 runs (90 to 93 atoms): 27 to 300 s each on 16 vCPUs (AMD EPYC).", "r²SCAN+rVV10 single point on a slab in our DFT code, with a search for lower electronic states, 2 runs (90 to 93 atoms): 126 to 170 s each on 16 vCPUs (AMD EPYC).", "optB88-vdW single point on a slab in our DFT code, with a search for lower electronic states, 2 runs (90 to 93 atoms): 44 to 53 s each on 16 vCPUs (AMD EPYC).", "RPBE single point on a slab in our DFT code, with a search for lower electronic states, 2 runs (90 to 93 atoms): 29 to 37 s each on 16 vCPUs (AMD EPYC).", "searches for saddles and their ends with a learned potential, and not DFT (93 atoms): 21 s on one shared H100.", "rev-vdW-DF2 force constants of an adsorbate by finite differences in our DFT code (93 atoms): 301 s on 16 vCPUs (AMD EPYC)."]}